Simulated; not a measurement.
{"formula": "TlZrF5", "space_group": "P2_1/c", "property": "Seebeck coefficient against doping and temperature", "of": {"carriers": "holes"}, "method": {"name": "Boltzmann equation at a constant relaxation time, on r²SCAN's bands with spin–orbit coupling", "program": "The DFT code and BoltzTraP2 26.3.1", "known_error": "In our only tests with gaps over 1 eV in r²SCAN, on three oxides and TiCoSb, whose gaps reach 2.2 eV, it fell short of all 14 measured coefficients, typically by a third."}, "notes": ["BoltzTraP2 interpolated the bands from 309 k-points that symmetry leaves distinct, and misses further points near the edges by about 1 meV.", "Each mass is that of one parabolic band with as many holes and the same conductivity or Seebeck coefficient.", "The values without an axis are for grains of all orientations side by side. In so low a symmetry the axes are the conductivity's principal ones, which are found anew at each doping and temperature.", "While one sign of carrier conducts, the coefficient depends on how the relaxation time changes with energy, and not on its length. The second set of values has scattering in proportion to the density of states, which in doped crystals missed measurements by more, nearly always falling short, and sometimes had the wrong sign.", "The highest power factor is sought among the dopings of 10¹⁷ to 10²¹ per cm³ that give the coefficient the carriers' own sign, and leave the Fermi level within 0.5 eV of the gap.", "Doping only moves the Fermi level in the static crystal's bands, which is crude at 10²¹ per cm³. Phonon drag and polarons are left out, and whether the crystal can be so doped or so heated isn't calculated.", "The remaining notes are on the crystal's structure and ground state.", "The gap of a halide in r²SCAN is typically 25 to 35% too narrow, by our tests.", "With spin–orbit coupling a gap in r²SCAN is usually too narrow, so it needn't be nearer the real one than the gap without."], "values": {"net_doping_per_cm3": [1e+18, 1e+19, 1e+20, 1e+21], "seebeck_coefficient_microvolt_per_K": {"300 K": [623, 426, 233, 72], "600 K": [711, 512, 316, 132], "900 K": [759, 561, 363, 172]}, "seebeck_coefficient_with_scattering_by_density_of_states_microvolt_per_K": {"300 K": [560, 363, 173, 18], "600 K": [651, 452, 256, 74], "900 K": [709, 511, 314, 128]}, "seebeck_coefficient_by_axis_microvolt_per_K": {"best conducting": {"300 K": [629, 432, 240, 79], "600 K": [720, 521, 325, 141], "900 K": [767, 568, 371, 179]}, "second": {"300 K": [615, 418, 224, 54], "600 K": [694, 496, 298, 112], "900 K": [741, 543, 345, 176]}, "third": {"300 K": [623, 425, 233, 80], "600 K": [714, 515, 319, 135], "900 K": [763, 565, 367, 153]}}, "conductivity_over_relaxation_time_1e18_per_ohm_m_s": {"300 K": [0.013, 0.13, 1.3, 9.2], "600 K": [0.0087, 0.087, 0.85, 6.6], "900 K": [0.006, 0.06, 0.59, 5.0]}, "conductivity_over_relaxation_time_by_axis_1e18_per_ohm_m_s": {"best conducting": {"300 K": [0.018, 0.18, 1.7, 13], "600 K": [0.012, 0.12, 1.2, 9.6], "900 K": [0.0088, 0.088, 0.86, 7.5]}, "second": {"300 K": [0.013, 0.13, 1.2, 7.6], "600 K": [0.0075, 0.075, 0.72, 5.2], "900 K": [0.0048, 0.048, 0.47, 3.8]}, "third": {"300 K": [0.0098, 0.098, 0.94, 6.8], "600 K": [0.0065, 0.065, 0.63, 5.0], "900 K": [0.0045, 0.045, 0.45, 3.7]}}, "fermi_level_below_the_valence_band_top_eV": {"300 K": [-0.13, -0.07, 0.0, 0.1], "600 K": [-0.32, -0.2, -0.08, 0.06], "900 K": [-0.54, -0.36, -0.18, 0.02]}, "conductivity_mass_in_electron_masses": {"300 K": [2.1, 2.1, 2.2, 3.1], "600 K": [3.2, 3.2, 3.3, 4.3], "900 K": [4.7, 4.7, 4.8, 5.7]}, "seebeck_mass_in_electron_masses": {"300 K": [2.7, 2.7, 2.7, 2.5], "600 K": [2.7, 2.7, 2.7, 2.5], "900 K": [2.6, 2.6, 2.6, 2.5]}, "highest_power_factor_over_relaxation_time_1e10_W_per_m_K2_s": {"300 K": 8.1, "600 K": 13, "900 K": 15}, "doping_at_that_power_factor_per_cm3": {"300 K": 3e+20, "600 K": 5e+20, "900 K": 8e+20}, "seebeck_coefficient_at_that_power_factor_microvolt_per_K": {"300 K": 160, "600 K": 181, "900 K": 187}, "gap_of_these_bands_eV": 4.94}, "structure": {"cell": {"a": 7.311, "b": 7.959, "c": 7.954, "beta": 114.89}, "sites": [["Tl", "4e", 0.0652, 0.0404, 0.3016], ["Zr", "4e", 0.4882, 0.6623, 0.66], ["F", "4e", 0.1955, 0.7073, 0.5974], ["F", "4e", 0.2195, 0.2081, 0.6687], ["F", "4e", 0.3219, 0.0079, 0.9353], ["F", "4e", 0.4811, 0.7106, 0.9314], ["F", "4e", 0.4943, 0.5647, 0.2083]], "relaxed_in": "r²SCAN", "starting_structure": "a measured one from the Crystallography Open Database"}, "ground_state": {"method": "r²SCAN", "program": "dft", "energy_above_hull_meV_per_atom": 0, "magnetic_order": "none"}, "notes_on_the_results": {"notes": ["The bands have a gap of 4.94 eV, against a gap of 5.20 eV without spin–orbit coupling.", "Within 0.3 eV of their top, the valence bands have maxima at a point near k = (0.32, 0, −0.13) (2 valleys), at the zone-boundary point k = (0.5, 0, 0) (one valley, 0.17 eV lower), at the zone-boundary point k = (0, 0.5, 0) (one valley, 0.17 eV lower) and at Γ (one valley, 0.18 eV lower). Here k is in the reciprocal axes of the conventional cell. Valleys with a barrier of under 15 meV between them count as one."]}, "run_times": {"this_property": ["r²SCAN+SOC single point with band energies, 4 runs (28 atoms, 24 k-points): from 57 s (bands at 33 k-points) to 2.4 min (bands at 121 k-points) on 16 vCPUs (Intel Xeon), summing to 7.3 min.", "BoltzTraP2, band interpolation and Boltzmann transport (28 atoms, 12 bands, 309 irreducible k-points): 3 s on 4 vCPUs (AMD EPYC).", "BoltzTraP2, band interpolation and search for valleys (28 atoms, 12 bands, 309 irreducible k-points): 2 s on 4 vCPUs (AMD EPYC).", "Together these used 2.0 vCPU-hours."]}}